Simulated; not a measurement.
{"formula": "HfCrAl4", "space_group": "Pmma", "property": "relaxed structure and formation energy", "method": {"name": "r²SCAN", "program": "dft", "known_error": "On magnetic metals in our tests, it missed measured formation enthalpies by 0.08 eV per atom and volumes by 2% on average. Its competing phases and elements may have used any of our builds. Put on one zero, their energies agreed within 0.13 meV per atom in nine of ten, but about one magnetic run in fifty ended in another state."}, "notes": ["A learned potential took the relaxation's first steps, and DFT finished it. No distortion of lower symmetry was looked for, except any that an order of spins or orbitals brings, so the crystal may be unstable against one.", "The values with spin–orbit coupling rest on a further run, with no atom moved and the spins started along c. All the others leave it out.", "The hull is built from a list of measured and predicted phases of these elements, in the same method. Most of those were relaxed by a learned potential and then loosely by DFT, which in a few left the potential's cell as it was.", "In our tests the cohesive energies of 22 transition metals missed by 0.4 eV per atom on average, and a compound carries its elements' errors in proportion.", "The states at the Fermi level are averaged over about 0.1 eV.", "A label such as Al1 counts that element's sites, in the structure's order.", "The formation energy is relative to hcp Hf, antiferromagnetic bcc Cr and fcc Al.", "Our list of phases has no other structure of this formula, so none was compared.", "r²SCAN puts the magnetic metals Cr, Fe and Co too low in energy beside many of their compounds, so one that has been made can seem unstable, most of all where that element is among its competing phases. In our tests, the formation energies of CoSb, Co₂P, Zr₂Co, HfCo₂, FeGe, FeSi and Cr₃Si lay about 0.1 to 0.2 eV per atom above measured ones, but those of Pt's alloys with Cr or Fe (CrPt₃, FePt, FePt₃ and Fe₃Pt) lay about as far below.", "r²SCAN can give a metal moments that are too large, or that the real one lacks, and can choose the wrong order."], "values": {"formation_energy_eV_per_atom": -0.114, "energy_above_hull_meV_per_atom": 255, "cohesive_energy_eV_per_atom": 4.15, "band_gap_eV": 0.0, "states_at_fermi_level_per_eV_per_atom": 0.39, "unenhanced_sommerfeld_coefficient_mJ_per_K2_per_mol_of_atoms": 0.91, "density_g_per_cm3": 5.65, "volume_Å3_per_atom": 16.57, "magnetic_order": "antiferromagnetic", "kind_of_order_is_decided_in_this_method": true, "net_moment_μB_per_formula_unit": 0.0, "formation_energy_with_spin_orbit_eV_per_atom": -0.112, "band_gap_with_spin_orbit_eV": 0.0, "states_at_fermi_level_with_spin_orbit_per_eV_per_atom": 0.39, "dimensions_of_bonding": 3, "is_polar": false, "nearest_neighbours_Å": {"Cr–Al": 2.38, "Hf–Cr": 2.71}, "neighbours": {"Hf": "1 Cr at 2.71 Å and 12 Al at 2.92 to 3.19 Å", "Cr": "8 Al (2 at 2.38, 4 at 2.54 and 2 at 2.61 Å) and 1 Hf at 2.71 Å", "Al1": "2 Cr at 2.38 Å (180° apart), 8 Al (4 at 2.77 and 4 at 2.90 Å) and 2 Hf at 3.12 Å [cuboctahedron]", "Al2": "2 Cr at 2.61 Å, 8 Al (4 at 2.77, 2 at 2.79 and 2 at 2.96 Å) and 2 Hf at 2.92 Å [distorted cuboctahedron]", "Al3": "2 Cr at 2.54 Å, 6 Al at 2.58 to 2.96 Å and 4 Hf (2 at 3.11 and 2 at 3.19 Å)"}, "shortest_distances_of_other_pairs_Å": {"Hf–Hf": 3.95, "Cr–Cr": 3.95}, "lowest_mixture_of_other_formulas": [{"formula": "HfAl3", "space_group": "I4/mmm", "share_of_atoms": 0.667, "formation_energy_eV_per_atom": -0.439, "structure_is_from": "the Materials Project"}, {"formula": "CrAl", "space_group": "Pm-3m", "share_of_atoms": 0.333, "formation_energy_eV_per_atom": -0.232, "structure_is_by_analogy": true}], "energy_above_that_mixture_meV_per_atom": 255}, "structure": {"cell": {"a": 7.665, "b": 3.945, "c": 6.575}, "sites": [["Hf", "2e", 0.25, 0, 0.3735], ["Cr", "2e", 0.25, 0, 0.7852], ["Al", "2a", 0, 0, 0], ["Al", "2f", 0.25, 0.5, 0.0459], ["Al", "4j", 0.0591, 0.5, 0.6839]], "relaxed_in": "r²SCAN", "before_relaxation": {"source": "a guess, made by putting other elements into a known structure and scaling its cell", "space_group": "Pmma", "cell": {"a": 7.444, "b": 3.999, "c": 6.714}, "sites": [["Hf", "2e", 0.25, 0, 0.3863], ["Cr", "2e", 0.25, 0, 0.8013], ["Al", "2a", 0, 0, 0], ["Al", "2f", 0.25, 0.5, 0.0382], ["Al", "4j", 0.0692, 0.5, 0.7009]]}}, "run_times": {"relaxation_and_ground_state": ["The learned potential PET-OMat, first guess at the structure, which DFT may not use (12 atoms): 8 s on 4 vCPUs (AMD EPYC).", "r²SCAN single point, 2 runs (12 atoms): 11 s (224 k-points, light settings) and 14 s (54 k-points, spin-polarised) on 4 vCPUs (AMD EPYC).", "r²SCAN single point, 26 runs (spin-polarised): from 5 s (12 atoms, 240 k-points, light settings) to 30 s (48 atoms, 56 k-points, light settings) on 16 vCPUs, summing to 5.7 min.", "r²SCAN relaxation, 2 runs (spin-polarised, 5 steps): 17 s (12 atoms, 200 k-points) and 22 s (24 atoms, 120 k-points) on 16 vCPUs (AMD EPYC).", "r²SCAN single point with band energies (24 atoms, 240 k-points, bands at 132 k-points, spin-polarised): 66 s on 16 vCPUs (AMD EPYC).", "r²SCAN single point with density of states (24 atoms, 48 k-points, 384-point k-mesh for the density of states, spin-polarised): 29 s on 16 vCPUs (AMD EPYC).", "r²SCAN+SOC single point with density of states (24 atoms, 48 k-points, 384-point k-mesh for the density of states): 96 s on 16 vCPUs (AMD EPYC).", "Together these used 2.6 vCPU-hours."]}}